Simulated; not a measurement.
{"formula": "NdB4", "space_group": "P4/mbm", "property": "relaxed structure and ground state", "method": {"name": "BLYP", "program": "our DFT code", "in_general": "The crystal is relaxed with density functional theory in our DFT code, a plane-wave PAW code, using BLYP, a GGA functional, with spin. DFT starts from a learned potential's guess (PET-MAD or PET-OMat) where that lies near the starting structure, and from the starting structure too where the guess goes far. A few collinear magnetic orders are tried wherever a moment survives, and the relaxation keeps the starting symmetry unless such an order lowers it. All this is at 0 K, for perfectly ordered crystals, without zero-point energy, spin–orbit coupling, a Hubbard U or long-range dispersion forces.", "caveats": ["Holding 4f in the core can leave false steps in formation energy against La and Lu, which keep it in the valence. We haven't measured them in BLYP. A frozen 4f shell overstates the lanthanides' contraction. In our r²SCAN tests against measured cells, insulators' volumes were typically 2% too large with Pr or Nd and 1 to 2% too small with Dy to Tm, against 0.5% too large with Y, La or Lu.", "Our PAW files hold the 4f electrons of Nd in the core, as those of a trivalent ion, so its 4f moments and levels are left out unless a method treats that shell by name."]}, "notes": ["Nd is calculated as trivalent, with its 4f electrons held in the core, so their moment and levels are left out. Its PAW file is pslibrary's, regenerated by Quantum ESPRESSO 7.5's atomic code with an added f projector that was set by agreement with VASP.", "Holding 4f in the core can leave false steps in formation energy against La and Lu, which keep it in the valence. We haven't measured them in BLYP. A frozen 4f shell overstates the lanthanides' contraction. In our r²SCAN tests against measured cells, insulators' volumes were typically 2% too large with Pr or Nd and 1 to 2% too small with Dy to Tm, against 0.5% too large with Y, La or Lu."], "structure": {"cell": {"a": 7.294, "c": 4.169}, "sites": [["Nd", "4g", 0.1811, 0.6811, 0], ["B", "4e", 0, 0, 0.2052], ["B", "4h", 0.4115, 0.9115, 0.5], ["B", "8j", 0.0386, 0.1736, 0.5]], "relaxed_in": "BLYP", "starting_structure": "a measured one from the Crystallography Open Database", "before_relaxation": {"space_group": "P4/mbm", "cell": {"a": 7.178, "c": 4.1}, "sites": [["Nd", "4g", 0.1831, 0.6831, 0], ["B", "4e", 0, 0, 0.2053], ["B", "4h", 0.4114, 0.9114, 0.5], ["B", "8j", 0.0392, 0.1749, 0.5]]}}, "values": {"volume_Å3_per_atom": 11.09, "density_g_per_cm3": 5.61, "formation_energy_eV_per_atom": -0.521, "band_gap_eV": 0.0, "magnetic_order_without_4f_moments": "none"}, "measured": ["Measured at an unlisted temperature: a = 7.178 Å and c = 4.100 Å (Journal of Alloys and Compounds 316, 4, 2001; COD 1511491). The relaxed volume is 5.0% larger. In the measured cell, the relaxed fractional coordinates put every atom within 0.02 Å of its measured place."], "notes_on_the_results": {"notes": ["Relaxed NdB₄: space group P4/mbm, 20 atoms in the primitive cell, 11.09 Å³ per atom, 5.61 g/cm³", "Neighbours: Nd has 18 B at 2.81 to 3.16 Å and 5 Nd (1 at 3.74 and 4 at 3.78 Å). B1 has 5 B (1 at 1.71 and 4 at 1.79 Å) and 4 Nd at 2.81 Å. B2 has 3 B (2 at 1.77 and 1 at 1.83 Å) and 6 Nd (4 at 2.94 and 2 at 3.16 Å). B3 has 5 B (1 at 1.77, 2 at 1.79 and 2 at 1.83 Å) and 4 Nd (2 at 2.83 and 2 at 2.92 Å).", "Formation energy: −0.521 eV per atom, from double hcp Nd (space group P6_3/mmc) and α-rhombohedral B (space group R-3m).", "Magnetism: no moments survive from a start with parallel spins. Nd's 4f moment is left out, since its 4f electrons are held in the core.", "Band gap (BLYP): none, so it is a metal. Its electrons could fill whole bands, but these overlap the next by at least 0.71 eV. The density of states at the Fermi level, averaged over about 0.1 eV, is 0.10 per eV per atom."]}, "run_times": {"this_calculation": ["The learned potential PET-OMat, first guess at the structure, which DFT may not use (20 atoms): 8 s on 4 vCPUs (AMD EPYC).", "Our DFT code, BLYP single point, 4 runs (20 atoms): from 3 s (160 k-points, light settings) to 7 s (48 k-points, spin-polarised) on 4 vCPUs (AMD EPYC), summing to 22 s.", "Our DFT code, BLYP relaxation (20 atoms, 180 k-points, 7 steps): 18 s on 16 vCPUs (Intel Xeon).", "Our DFT code, BLYP single point with band energies (20 atoms, 192 k-points, bands at 128 k-points): 5 s on 16 vCPUs (AMD EPYC).", "Together these used 8.1 vCPU-minutes."]}}